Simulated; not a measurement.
{"series": "Guests put into the same voids of amorphous Ti₃₈B₂₅N₃₇, in which only the guest changes", "guest": "Pt", "host": "amorphous Ti₃₈B₂₅N₃₇", "what": "One extra Pt atom, put in turn into each cell's roomiest void and the roomiest that lies 4.5 Å or more from that, and the lowest way that was found out of the place in which it comes to rest. That can be the site of a host atom, which it has pushed away. These are single hops, often uphill or with neighbours moving too, and not a path across the film.", "method": "Plane-wave PAW DFT in our DFT code, in neutral cells at the host's own lattice, with a Gaussian smearing of 0.1 eV and no vibrational terms. r²SCAN relaxed the atoms to about 0.025 eV/Å, and ran climbing-image elastic bands to 0.06, at the one k-point (¼, ¼, ¼) and without the program's default test that a top has only one unstable direction. Its energies are single points with a search for lower electronic states, on a shifted 2×2×2 mesh, with a smooth cutoff centred on 570 eV, and are extrapolated to no smearing. PBEsol and RPBE have the same structures, scaled to the host's volume in that functional, with no relaxation or search of their own, so a very low barrier can come out negative. They start from r²SCAN's state, or for a foreign guest from V to Ni afresh, with a moment on it.", "search": "The learned potential PET-MAD-S 1.6 let the guest fall, up to six times, to any lower state that it found within 2 Å or behind a barrier under 0.3 eV. It then pulled it in up to 16 directions until it rested in a well 2 Å or more away, and relaxed up to six of those paths. r²SCAN ran up to four of the lowest. From r²SCAN's start, another learned potential then made bands to up to 32 points around the guest, and r²SCAN ran up to three of the lowest. Where r²SCAN met a lower start, both searches proposed again from there, for up to six rounds in all. r²SCAN's lowest band from the last start that moves the guest 1.8 Å or more is given, with any that ends in a well preferred. In 2 of the voids a like guest's result pointed to a much lower path or site, so its path, or its whole structure with this guest in its place, was tried too, with more rounds from any lower start. ", "definitions": "The solution energy is the cell's with the guest, less the host's and that of an atom of the guest's element. Where the host relaxed to a lower state once the guest was taken out, that state is the reference (host_settled_by_eV). The barrier is the path's top over its start, and the top over the element is the sum of those two. Any settling of the glass along the path counts in its top and end. An element's reference is its crystal, relaxed in each functional: face-centred cubic Pt. A rate is (kT/h) exp(−barrier/kT), with that prefactor assumed, for a guest that is already at the start. It ignores the hop back, and so is no rate of diffusion. Neighbours lie within 0.45 Å of the sum of the two covalent radii. Charges and volumes are Bader's, and are null where the program warned of unstable basins at or beside the guest, and for Be, whose charges proved erratic. Moments are Hirshfeld's, and in a host that is otherwise no magnet a small one on the cell alone may be an artefact. atoms_near lists those within 3.6 Å of the guest, by their x, y and z from it in Å. band is at the one k-point, and gives each image's distance of the guest from its start in Å, and its energy in eV. Of the other bands, an unfinished one was usually stopped as too high, so its top is no saddle, and one to no well ends under 0.05 eV below its top. band's_warnings are the program's own codes. estimated_change_at_a_relaxed_volume_eV comes from the pressures and the bulk modulus, and isn't included in any value.", "lab_check": "This missed its check. It rests on three loose measurements of Cu's activation energy, with a mark of 25% on average. The last probably includes the energy of solution, and our mean top over the element is 58% under it. We found no value that we could use for amorphous Ta–N, Ta–Si–N, Ti–Si–N, W–N or a carbide. In 32 scored cases in metallic glasses the same barrier was on average 53% off, and too low in all. So these single hops' barriers and rates shouldn't be taken for those of long-range diffusion. No solution energy was checked.", "known_errors": "Sites differ, so in nitrides and carbides a case's mean solution energy has a standard error of about 0.24 eV (34% of its typical size), and its mean barrier one of 0.23 eV (18%). In other hosts those are 0.16 eV (26%) and 0.18 eV (16%). A missed path leaves a barrier too high, and a missed site leaves a solution energy too high and usually its barrier too low. A settling of the glass that no run exposed counts as binding, and leaves a solution energy too low. The later rounds of the search lowered the first round's top by over 0.1 eV in 161 of 791 voids. In 5% of hops the motion across the top is chiefly the host's, so the barrier of the guest's own step may differ. In 15 cases, a search twice as hard from another seed moved 90 solution energies by a mean of 0.24 eV (31% of their mean size): 22 down and 14 up by over 0.1 eV, and at worst by 2.0. It moved 88 barriers by a mean of 0.29 eV (22% of their mean size): 22 down and 24 up by over 0.1 eV, and at worst by 2.5. It moved those 15 cases' mean barriers by a mean of 0.16 eV (12% of their mean size). Going from the one k-point to the mesh moved 1309 barriers of voids and vacancies by a mean of 0.05 eV (5% of their mean size), and a 3×3×3 mesh then moved 16 voids' barriers by a mean of 0.02 eV (1% of their mean size). VASP's r²SCAN, on the same structures, differed from 23 barriers by a mean of 0.005 eV (0.5% of their mean size). The test of a top's order left 13 voids' barriers unchanged, 12 of them in metallic glasses. Three more, in trial cells of nitrides, gave no comparison, as the repeat found a lower start. No larger cell was tried.", "the_host": {"cells": "3 periodic cells with no surface, chosen from four or five for a low energy and no strong Bragg peak, though so small a cell can be partly ordered or demixed. Learned potentials quenched them from the melt (NEP89, under 1 GPa, at about 7 and 8 K/ps; PET-MAD-S 1.6 at about 300 K/ps), with springs to keep hot anions from pairing. The learned PET-MAD-S 1.6 annealed each briefly and kept whichever of 400 or more local disturbances, swaps of unlike atoms among them, lowered it, and r²SCAN relaxed it to about zero stress. Such a glass can still settle further, and a deposited film can be more porous, less pure or crystalline.", "atoms_in_a_cell": {"B": 30, "N": 45, "Ti": 45}, "in_r²SCAN_without_spin": {"density_g_cm3": 4.27, "one_cell's_rough_bulk_modulus_GPa": 180, "states_at_the_Fermi_level_per_eV_and_atom": 0.31, "mean_Bader_charges_e": {"B": 0.27, "N": -1.88, "Ti": 1.7}}}, "over_the_voids": {"solution_energy_eV": {"count": 6, "mean": {"r²SCAN": 0.03, "PBEsol": -0.13, "RPBE": 0.13}, "r²SCAN's_range": [-1.09, 0.9], "r²SCAN's_standard_error": 0.3, "methods'_agreement_beyond_0.05_eV": {"on_each_member's_sign": {"agree": 5, "disagree": 0, "too_close_to_tell": 1}, "on_each_pair's_order": {"agree": 13, "disagree": 0, "too_close_to_tell": 2}}}, "barrier_eV": {"count": 6, "mean": {"r²SCAN": 1.66, "PBEsol": 1.71, "RPBE": 1.55}, "r²SCAN's_range": [0.46, 3.37], "r²SCAN's_standard_error": 0.4, "methods'_agreement_beyond_0.05_eV": {"on_each_member's_sign": {"agree": 6, "disagree": 0}, "on_each_pair's_order": {"agree": 14, "disagree": 1}}}, "top_over_the_element_eV": {"count": 6, "mean": {"r²SCAN": 1.69, "PBEsol": 1.58, "RPBE": 1.68}, "r²SCAN's_range": [0.97, 2.77], "r²SCAN's_standard_error": 0.3, "methods'_agreement_beyond_0.05_eV": {"on_each_member's_sign": {"agree": 6, "disagree": 0}, "on_each_pair's_order": {"agree": 13, "disagree": 1, "too_close_to_tell": 1}}}}, "voids": [{"cell": 1, "solution_energy_eV": {"r²SCAN": 0.51, "PBEsol": 0.58, "RPBE": 0.53}, "barrier_eV": {"r²SCAN": 0.46, "PBEsol": 0.35, "RPBE": 0.45}, "top_over_the_element_eV": {"r²SCAN": 0.97, "PBEsol": 0.92, "RPBE": 0.98}, "end_over_start_eV": {"r²SCAN": 0.07, "PBEsol": -0.08, "RPBE": 0.1}, "log10_of_the_hop's_rate_per_s": {"100 °C": {"r²SCAN": 6.7, "PBEsol": 8.2, "RPBE": 6.8, "spread": 1.5}, "400 °C": {"r²SCAN": 9.7, "PBEsol": 10.5, "RPBE": 9.8, "spread": 0.8}}, "in_r²SCAN": {"start's_distance_from_the_void_Å": 3.1, "at_the_start": {"neighbours": {"B": {"count": 3, "shortest_Å": 2.09, "mean_Å": 2.16}, "N": {"count": 1, "shortest_Å": 2.15, "mean_Å": 2.15}, "Ti": {"count": 7, "shortest_Å": 2.53, "mean_Å": 2.93}}, "charge_e": -0.99, "volume_Å³": 20.1, "moment_μB": 0.0, "atoms_near": "B 0.31 -1.84 0.93; B -1.44 0.44 1.50; N -0.49 -0.42 -2.05; B 0.15 0.12 2.24; Ti 2.26 0.98 0.58; Ti -1.14 -1.99 -1.06; N -1.78 1.65 0.85; Ti 0.89 0.90 -2.36; Ti -2.03 1.16 -1.84; Ti -0.18 2.98 -0.33; B 0.50 -1.58 2.65; N 2.74 0.56 -1.41; B 0.58 -3.08 -0.20; B 1.26 1.33 2.78; N -0.43 2.42 -2.33; Ti -3.38 0.06 0.30; Ti -1.73 -1.44 2.55; B 1.07 2.83 1.87; N 3.36 -0.65 1.10"}, "host_atoms_displaced_over_1_Å_at_the_start": {}, "rise_in_the_cell's_pressure_on_insertion_GPa": 2.88, "estimated_change_at_a_relaxed_volume_eV": {"solution_energy": -0.18, "barrier": 0.04}, "at_the_top": {"neighbours": {"B": {"count": 3, "shortest_Å": 2.03, "mean_Å": 2.12}, "N": {"count": 1, "shortest_Å": 2.09, "mean_Å": 2.09}, "Ti": {"count": 6, "shortest_Å": 2.71, "mean_Å": 3.03}}, "charge_e": -0.83, "volume_Å³": 21.9, "moment_μB": 0.0, "cell's_moment_μB": 0.4, "atoms_near": "B 0.87 -0.76 1.67; N -0.34 0.37 -2.03; B -1.19 1.01 1.45; B 0.50 -2.14 -0.18; B 0.23 0.77 2.54; Ti -0.81 -1.40 -2.17; Ti 2.23 1.51 0.79; N -1.56 2.24 0.85; Ti 1.03 1.62 -2.12; N 0.71 -2.54 -1.54; Ti -1.89 1.71 -1.78; N 2.83 1.23 -1.23; Ti -1.69 -0.73 2.78; Ti -3.28 0.70 0.41; B 0.41 -0.84 3.28; Ti 2.77 -1.76 1.20; Ti 0.18 -2.99 1.84; B -3.05 -0.32 -1.82"}, "moving_most_across_the_top": "B, 2.0 Å from the guest", "at_the_end": {"neighbours": {"B": {"count": 5, "shortest_Å": 2.15, "mean_Å": 2.28}, "N": {"count": 1, "shortest_Å": 2.31, "mean_Å": 2.31}, "Ti": {"count": 6, "shortest_Å": 2.62, "mean_Å": 2.84}}, "charge_e": -0.89, "volume_Å³": 18.6, "moment_μB": 0.0, "cell's_moment_μB": 0.5}, "jump_Å": 2.06, "neighbours_left_behind": 4, "other_atoms_that_moved_over_1_Å": ["Ti 1.6", "Ti 1.2"], "band": [[0.0, 0.0], [0.1, 0.34], [0.3, 0.13], [0.4, 0.12], [0.7, 0.42], [1.0, 0.39], [1.5, 0.22], [1.8, 0.07], [1.9, 0.04], [2.1, 0.0]], "other_bands'_tops_eV": ["1.48 (unfinished)", "1.53 (unfinished)", "1.54 (unfinished)", "2.45 (unfinished)"], "proposed_paths_that_gave_no_band": 2, "moved_with_spin": false, "rise_in_the_cell's_pressure_from_start_to_top_GPa": -0.34}}, {"cell": 1, "solution_energy_eV": {"r²SCAN": -0.17, "PBEsol": -0.39, "RPBE": -0.05}, "barrier_eV": {"r²SCAN": 1.14, "PBEsol": 1.15, "RPBE": 1.14}, "top_over_the_element_eV": {"r²SCAN": 0.97, "PBEsol": 0.76, "RPBE": 1.09}, "end_over_start_eV": {"r²SCAN": 0.86, "PBEsol": 0.99, "RPBE": 0.93}, "log10_of_the_hop's_rate_per_s": {"100 °C": {"r²SCAN": -2.6, "PBEsol": -2.6, "RPBE": -2.5, "spread": 0.1}, "400 °C": {"r²SCAN": 4.6, "PBEsol": 4.5, "RPBE": 4.6, "spread": 0.1}}, "in_r²SCAN": {"start's_distance_from_the_void_Å": 0.4, "at_the_start": {"neighbours": {"B": {"count": 3, "shortest_Å": 2.19, "mean_Å": 2.33}, "N": {"count": 1, "shortest_Å": 2.1, "mean_Å": 2.1}, "Ti": {"count": 6, "shortest_Å": 2.63, "mean_Å": 2.8}}, "charge_e": -0.65, "volume_Å³": 20.7, "moment_μB": 0.0, "atoms_near": "N 0.60 -0.06 2.01; B 0.46 -0.36 -2.11; B 1.49 0.93 -1.34; B 0.70 -2.02 -1.46; Ti -0.81 1.67 -1.86; Ti -0.64 1.67 1.98; N -2.28 -1.52 0.18; Ti 2.19 1.16 1.23; Ti -1.52 -1.74 -1.58; Ti 1.78 -1.66 1.45; N 1.78 -2.25 -0.48; Ti -1.01 -1.39 2.59; N 1.04 2.80 1.44; B -0.88 -0.26 -3.23; N 0.17 -2.81 2.00; N -1.69 2.95 0.68; Ti 3.27 -0.72 -0.90; N -2.28 0.70 2.60; B 1.28 2.44 -2.26"}, "host_atoms_displaced_over_1_Å_at_the_start": {}, "rise_in_the_cell's_pressure_on_insertion_GPa": 1.08, "estimated_change_at_a_relaxed_volume_eV": {"solution_energy": -0.03, "barrier": 0.01}, "at_the_top": {"neighbours": {"B": {"count": 2, "shortest_Å": 2.28, "mean_Å": 2.36}, "N": {"count": 1, "shortest_Å": 2.16, "mean_Å": 2.16}, "Ti": {"count": 4, "shortest_Å": 2.41, "mean_Å": 2.7}}, "charge_e": -0.61, "volume_Å³": 21.7, "moment_μB": 0.0, "atoms_near": "N -1.10 -1.81 0.40; B 1.46 -0.50 -1.68; Ti 0.36 1.60 -1.76; B -1.47 1.94 0.09; Ti 0.47 1.49 2.12; Ti -0.47 -2.07 -1.59; N 1.75 -0.22 2.15; B 2.63 0.76 -1.18; B -2.15 -1.56 1.37; N -0.66 2.81 1.00; Ti 0.14 -1.53 2.70; N -1.20 0.55 2.82; B 0.35 -0.46 -3.06; B 1.83 -2.16 -1.30; N -2.76 1.38 0.66; N -1.61 2.48 -1.37"}, "moving_most_across_the_top": "the guest", "at_the_end": {"neighbours": {"B": {"count": 2, "shortest_Å": 2.11, "mean_Å": 2.34}, "N": {"count": 2, "shortest_Å": 2.09, "mean_Å": 2.3}, "Ti": {"count": 5, "shortest_Å": 2.44, "mean_Å": 2.86}}, "charge_e": -0.7, "volume_Å³": 22.8, "moment_μB": 0.0}, "jump_Å": 2.06, "neighbours_left_behind": 6, "other_atoms_that_moved_over_1_Å": [], "band": [[0.0, 0.0], [0.3, 0.2], [0.7, 0.84], [1.2, 1.17], [1.5, 1.06], [1.7, 0.96], [1.8, 1.02], [1.9, 0.95], [2.1, 0.91]], "other_bands'_tops_eV": ["1.17", "2.71 (unfinished)", "3.14 (unfinished)"], "moved_with_spin": false, "rise_in_the_cell's_pressure_from_start_to_top_GPa": -0.3}}, {"cell": 2, "solution_energy_eV": {"r²SCAN": -0.42, "PBEsol": -0.72, "RPBE": -0.06}, "barrier_eV": {"r²SCAN": 1.69, "PBEsol": 1.8, "RPBE": 1.39}, "top_over_the_element_eV": {"r²SCAN": 1.26, "PBEsol": 1.07, "RPBE": 1.34}, "end_over_start_eV": {"r²SCAN": 1.43, "PBEsol": 1.58, "RPBE": 1.19}, "log10_of_the_hop's_rate_per_s": {"100 °C": {"r²SCAN": -9.9, "PBEsol": -11.4, "RPBE": -5.9, "spread": 5.5}, "400 °C": {"r²SCAN": 0.5, "PBEsol": -0.3, "RPBE": 2.7, "spread": 3.0}}, "in_r²SCAN": {"start's_distance_from_the_void_Å": 0.7, "at_the_start": {"neighbours": {"B": {"count": 2, "shortest_Å": 2.1, "mean_Å": 2.36}, "N": {"count": 1, "shortest_Å": 2.15, "mean_Å": 2.15}, "Ti": {"count": 7, "shortest_Å": 2.53, "mean_Å": 2.82}}, "charge_e": -1.21, "volume_Å³": 22.3, "moment_μB": 0.0, "cell's_moment_μB": 0.5, "atoms_near": "B -0.40 -0.25 2.04; N -0.22 0.72 -2.01; Ti 0.12 -2.27 1.13; B -0.37 -0.67 -2.51; Ti -2.33 -0.74 -0.98; Ti 0.81 2.10 1.55; Ti -0.06 2.52 -1.13; Ti -2.33 1.21 1.04; Ti 2.14 -1.42 -1.25; N -0.44 1.01 2.69; N -1.56 -2.67 -0.09; N 1.77 2.60 -0.15; N 0.77 -1.56 -2.76; N -1.33 3.02 0.60; N 2.32 1.11 2.16; N 1.42 -3.05 -0.12; Ti 3.16 1.17 0.09; N 2.84 0.30 -1.86; Ti -0.38 -2.99 -1.79; Ti -2.60 -1.83 1.69"}, "host_atoms_displaced_over_1_Å_at_the_start": {"N": 2}, "rise_in_the_cell's_pressure_on_insertion_GPa": 0.55, "estimated_change_at_a_relaxed_volume_eV": {"solution_energy": -0.01, "barrier": -0.13}, "at_the_top": {"neighbours": {"B": {"count": 2, "shortest_Å": 2.19, "mean_Å": 2.29}, "Ti": {"count": 8, "shortest_Å": 2.39, "mean_Å": 2.81}}, "charge_e": -1.42, "volume_Å³": 22.9, "moment_μB": 0.0, "atoms_near": "B -2.14 0.46 0.03; Ti -1.28 -1.78 -0.95; B -1.90 -0.84 1.20; N 0.74 1.83 1.65; Ti 1.72 -1.80 -0.66; Ti 0.12 0.28 2.59; Ti 2.36 0.97 0.70; Ti -0.23 2.64 -0.09; B 1.67 -1.07 1.82; N -2.07 1.85 0.47; Ti -0.06 -2.61 1.54; N 2.70 -0.21 -1.54; N -1.66 -0.44 2.64; N 0.14 -2.50 -1.99; Ti 1.87 1.80 -1.88; Ti 0.89 -0.85 -3.10"}, "moving_most_across_the_top": "N, 2.6 Å from the guest", "at_the_end": {"neighbours": {"B": {"count": 3, "shortest_Å": 2.29, "mean_Å": 2.4}, "N": {"count": 1, "shortest_Å": 2.47, "mean_Å": 2.47}, "Ti": {"count": 8, "shortest_Å": 2.43, "mean_Å": 2.79}}, "charge_e": -1.49, "volume_Å³": 23.1, "moment_μB": 0.0}, "jump_Å": 2.52, "neighbours_left_behind": 5, "other_atoms_that_moved_over_1_Å": ["N 1.6", "Ti 1.2"], "band": [[0.0, 0.0], [0.1, 0.39], [0.3, 0.46], [0.2, 0.63], [0.7, 0.88], [1.5, 1.14], [1.8, 1.19], [2.0, 1.56], [2.4, 1.68], [2.5, 1.39], [2.5, 1.31]], "other_bands'_tops_eV": ["3.61", "4.16 (unfinished)"], "proposed_paths_that_gave_no_band": 1, "moved_with_spin": false, "rise_in_the_cell's_pressure_from_start_to_top_GPa": 1.95}}, {"cell": 2, "solution_energy_eV": {"r²SCAN": 0.45, "PBEsol": 0.31, "RPBE": 0.35}, "barrier_eV": {"r²SCAN": 1.43, "PBEsol": 1.35, "RPBE": 1.5}, "top_over_the_element_eV": {"r²SCAN": 1.88, "PBEsol": 1.66, "RPBE": 1.85}, "end_over_start_eV": {"r²SCAN": 1.27, "PBEsol": 1.24, "RPBE": 1.26}, "log10_of_the_hop's_rate_per_s": {"100 °C": {"r²SCAN": -6.4, "PBEsol": -5.3, "RPBE": -7.3, "spread": 2.0}, "400 °C": {"r²SCAN": 2.5, "PBEsol": 3.0, "RPBE": 1.9, "spread": 1.1}}, "in_r²SCAN": {"start's_distance_from_the_void_Å": 2.3, "at_the_start": {"neighbours": {"B": {"count": 4, "shortest_Å": 2.07, "mean_Å": 2.17}, "N": {"count": 1, "shortest_Å": 2.36, "mean_Å": 2.36}, "Ti": {"count": 4, "shortest_Å": 2.55, "mean_Å": 2.69}}, "charge_e": -0.76, "volume_Å³": 20.2, "moment_μB": 0.0, "atoms_near": "B -0.49 -1.93 0.56; B 0.62 -1.91 -0.76; B -1.14 1.20 1.40; B -1.84 -1.25 -0.48; N 2.03 1.21 0.10; Ti -1.77 1.45 -1.14; Ti 2.46 -0.75 -0.39; N -1.02 2.40 0.57; Ti 0.88 2.30 1.35; Ti -0.07 -0.88 -2.66; N -0.46 -2.35 1.93; B -0.34 1.24 -2.90; N -1.94 -1.97 -1.83; N -2.24 0.89 2.35; N -3.22 -1.10 0.10; N 2.06 -0.75 -2.62; B 1.84 -3.02 -0.21; N -0.64 2.57 -2.38"}, "host_atoms_displaced_over_1_Å_at_the_start": {"B": 2}, "rise_in_the_cell's_pressure_on_insertion_GPa": 3.35, "estimated_change_at_a_relaxed_volume_eV": {"solution_energy": -0.24, "barrier": 0.1}, "at_the_top": {"neighbours": {"B": {"count": 2, "shortest_Å": 2.1, "mean_Å": 2.2}, "N": {"count": 2, "shortest_Å": 2.07, "mean_Å": 2.17}, "Ti": {"count": 5, "shortest_Å": 2.57, "mean_Å": 2.83}}, "charge_e": -0.44, "volume_Å³": 19.1, "moment_μB": 0.0, "atoms_near": "N 0.85 1.11 1.53; B -0.51 -2.01 0.28; N 0.82 -1.01 -1.86; B -1.38 1.02 -1.55; Ti -1.63 -1.25 -1.55; Ti 1.03 1.13 -2.09; Ti -0.02 -0.38 2.72; B -1.67 -1.69 1.45; B 1.32 2.54 0.81; N 1.57 2.51 -0.69; Ti -2.89 1.02 0.09; Ti 2.97 1.08 0.03; N -1.97 2.33 -1.18; B 0.58 -3.13 0.93; N -2.19 1.94 1.70; B -1.09 0.44 -3.18; Ti 2.71 -1.33 -1.58; Ti 0.45 -3.02 -1.61; B -3.16 -1.38 0.52; Ti -0.40 2.25 2.66"}, "moving_most_across_the_top": "the guest", "at_the_end": {"neighbours": {"B": {"count": 2, "shortest_Å": 2.16, "mean_Å": 2.18}, "N": {"count": 1, "shortest_Å": 2.14, "mean_Å": 2.14}, "Ti": {"count": 8, "shortest_Å": 2.62, "mean_Å": 2.93}}, "charge_e": -0.72, "volume_Å³": 19.0, "moment_μB": 0.0}, "jump_Å": 2.74, "neighbours_left_behind": 5, "other_atoms_that_moved_over_1_Å": ["Ti 2.4"], "band": [[0.0, 0.0], [0.2, 0.1], [0.4, 0.37], [0.5, 0.55], [0.6, 0.85], [0.7, 0.64], [0.8, 0.67], [1.1, 0.9], [1.7, 1.31], [2.4, 1.08], [2.7, 1.17]], "band's_warnings": ["neb_end_point"], "other_bands'_tops_eV": ["1.37", "1.84", "1.54 (unfinished)", "1.62 (unfinished)", "4.82 (unfinished)"], "moved_with_spin": false, "rise_in_the_cell's_pressure_from_start_to_top_GPa": -0.82}}, {"cell": 3, "took_the_site_of_a_host_atom": "B", "solution_energy_eV": {"r²SCAN": -1.09, "PBEsol": -1.14, "RPBE": -0.94}, "barrier_eV": {"r²SCAN": 3.37, "PBEsol": 3.65, "RPBE": 3.2}, "top_over_the_element_eV": {"r²SCAN": 2.28, "PBEsol": 2.51, "RPBE": 2.26}, "end_over_start_eV": {"r²SCAN": 3.25, "PBEsol": 3.54, "RPBE": 3.06}, "log10_of_the_hop's_rate_per_s": {"100 °C": {"r²SCAN": -32.6, "PBEsol": -36.4, "RPBE": -30.4, "spread": 6.0}, "400 °C": {"r²SCAN": -12.1, "PBEsol": -14.2, "RPBE": -10.8, "spread": 3.4}}, "in_r²SCAN": {"start's_distance_from_the_void_Å": 2.6, "at_the_start": {"neighbours": {"B": {"count": 4, "shortest_Å": 2.17, "mean_Å": 2.29}, "Ti": {"count": 6, "shortest_Å": 2.5, "mean_Å": 2.78}}, "charge_e": -1.17, "volume_Å³": 20.7, "moment_μB": 0.0, "cell's_moment_μB": 0.5, "atoms_near": "B 0.36 -2.13 -0.20; B 1.92 1.00 -0.27; B -1.45 0.49 1.74; Ti -1.52 1.96 -0.29; B -1.75 -0.05 -1.81; Ti 1.88 0.01 1.83; Ti -2.18 -1.49 0.46; B -0.65 -0.85 2.50; Ti 2.16 -1.22 -1.28; Ti -0.41 -1.71 -2.42; Ti 0.79 2.77 1.08; N 2.75 0.76 -1.41; B 1.80 -2.63 0.60; N -0.11 3.20 -0.96; B -0.89 -3.21 -0.46; N -2.04 1.33 -2.32; B -1.39 2.13 2.21; N 0.62 -0.85 3.28; N -2.53 -1.39 -1.98; N 1.40 -0.86 -3.10; N -1.45 -2.09 2.51"}, "host_atoms_displaced_over_1_Å_at_the_start": {"B": 2, "Ti": 1}, "rise_in_the_cell's_pressure_on_insertion_GPa": 2.68, "estimated_change_at_a_relaxed_volume_eV": {"solution_energy": -0.16, "barrier": -0.33}, "at_the_top": {"neighbours": {"B": {"count": 1, "shortest_Å": 1.92, "mean_Å": 1.92}, "N": {"count": 1, "shortest_Å": 2.26, "mean_Å": 2.26}, "Ti": {"count": 4, "shortest_Å": 2.47, "mean_Å": 2.65}}, "charge_e": -1.0, "volume_Å³": 23.3, "moment_μB": 0.0, "atoms_near": "B 1.67 -0.80 -0.52; N -1.11 1.60 -1.15; Ti -2.34 -0.01 -0.78; Ti -0.10 1.81 1.69; Ti 1.47 -1.32 1.71; B 0.00 2.53 -0.91; B -2.18 -1.08 1.42; B -2.08 0.55 1.98; N 1.05 0.22 2.78; Ti 1.54 0.89 -2.44; N 2.25 -1.01 -1.78; N -2.00 1.92 1.50; B -1.36 -2.45 2.08; Ti -0.84 -0.54 3.40; N 1.04 2.84 -1.86; Ti 1.41 -2.89 -1.54"}, "moving_most_across_the_top": "the guest", "at_the_end": {"neighbours": {"B": {"count": 2, "shortest_Å": 1.92, "mean_Å": 2.12}, "N": {"count": 1, "shortest_Å": 2.12, "mean_Å": 2.12}, "Ti": {"count": 4, "shortest_Å": 2.43, "mean_Å": 2.58}}, "charge_e": -1.02, "volume_Å³": 22.5, "moment_μB": 0.0}, "jump_Å": 2.16, "neighbours_left_behind": 6, "other_atoms_that_moved_over_1_Å": [], "band": [[0.0, 0.0], [0.2, 0.19], [0.5, 0.76], [1.2, 2.63], [1.8, 3.42], [2.1, 3.29], [2.2, 3.3]], "band's_warnings": ["neb_end_point"], "other_bands'_tops_eV": ["3.42", "3.42", "3.72", "3.67 (unfinished)"], "proposed_paths_that_gave_no_band": 1, "moved_with_spin": false, "rise_in_the_cell's_pressure_from_start_to_top_GPa": 2.09}}, {"cell": 3, "solution_energy_eV": {"r²SCAN": 0.9, "PBEsol": 0.57, "RPBE": 0.96}, "barrier_eV": {"r²SCAN": 1.87, "PBEsol": 1.99, "RPBE": 1.62}, "top_over_the_element_eV": {"r²SCAN": 2.77, "PBEsol": 2.56, "RPBE": 2.57}, "end_over_start_eV": {"r²SCAN": 0.26, "PBEsol": 0.56, "RPBE": 0.16}, "log10_of_the_hop's_rate_per_s": {"100 °C": {"r²SCAN": -12.3, "PBEsol": -13.9, "RPBE": -9.0, "spread": 4.9}, "400 °C": {"r²SCAN": -0.8, "PBEsol": -1.7, "RPBE": 1.0, "spread": 2.7}}, "in_r²SCAN": {"start's_distance_from_the_void_Å": 1.0, "at_the_start": {"neighbours": {"B": {"count": 3, "shortest_Å": 2.04, "mean_Å": 2.22}, "N": {"count": 1, "shortest_Å": 2.34, "mean_Å": 2.34}, "Ti": {"count": 5, "shortest_Å": 2.63, "mean_Å": 2.74}}, "charge_e": -1.06, "volume_Å³": 20.1, "moment_μB": 0.0, "atoms_near": "B -1.70 -1.01 0.48; B 2.04 -0.53 -0.58; N 1.80 0.74 -1.31; B -1.11 -1.22 -1.79; Ti -0.79 0.46 2.46; Ti -2.48 0.54 -1.05; Ti 2.06 0.75 1.66; Ti 0.63 2.37 -1.25; B -0.82 2.40 1.09; N 0.48 2.06 1.79; N 1.78 -1.78 -1.27; Ti 0.63 -2.77 -0.04; N -1.43 -2.41 0.69; N -2.67 -0.22 1.19; N -1.10 1.46 -2.41; B -1.05 0.04 -2.97; N 3.16 -0.52 0.44; N -0.96 3.08 -0.16; N -0.61 -2.59 -1.98; N 1.49 -0.65 2.96; B -0.97 -2.61 2.07; Ti 0.78 -1.38 -3.17; N -1.08 -1.45 3.09"}, "host_atoms_displaced_over_1_Å_at_the_start": {"N": 1, "Ti": 1}, "rise_in_the_cell's_pressure_on_insertion_GPa": 1.24, "estimated_change_at_a_relaxed_volume_eV": {"solution_energy": -0.03, "barrier": -0.07}, "at_the_top": {"neighbours": {"B": {"count": 3, "shortest_Å": 2.12, "mean_Å": 2.18}, "N": {"count": 2, "shortest_Å": 2.16, "mean_Å": 2.26}, "Ti": {"count": 5, "shortest_Å": 2.74, "mean_Å": 2.88}}, "charge_e": -0.44, "volume_Å³": 20.2, "moment_μB": 0.0, "cell's_moment_μB": 0.5, "atoms_near": "B -0.16 1.21 -1.73; N -0.49 -0.64 2.01; B -0.28 -0.58 -2.08; B -1.31 0.50 1.74; N 2.33 -0.36 0.13; Ti -1.54 2.24 0.35; Ti 1.93 -0.16 -1.98; Ti -2.00 -1.59 1.10; N 0.32 -1.86 -2.06; N -0.17 2.63 -1.14; Ti 1.90 -1.66 1.55; B 2.84 0.83 0.74; Ti -2.47 -0.03 -1.95; N -2.64 -1.56 -0.76; N -1.34 1.74 2.39; N 2.57 2.11 0.20; N 1.48 -3.10 0.55; B -0.05 -0.98 3.36; N -2.84 1.84 -1.23"}, "moving_most_across_the_top": "the guest", "at_the_end": {"neighbours": {"B": {"count": 2, "shortest_Å": 2.08, "mean_Å": 2.11}, "N": {"count": 1, "shortest_Å": 2.19, "mean_Å": 2.19}, "Ti": {"count": 5, "shortest_Å": 2.62, "mean_Å": 2.78}}, "charge_e": -0.65, "volume_Å³": 19.7, "moment_μB": 0.0, "cell's_moment_μB": 1.1}, "jump_Å": 2.51, "neighbours_left_behind": 6, "other_atoms_that_moved_over_1_Å": ["B 3.1", "N 1.2"], "band": [[0.0, 0.0], [0.1, 0.27], [0.1, 0.63], [0.4, 1.05], [0.9, 1.43], [1.5, 1.42], [1.8, 1.55], [2.0, 1.91], [2.4, 1.23], [2.5, 1.38], [2.5, 0.31]], "other_bands'_tops_eV": ["2.64 (unfinished)", "2.71 (unfinished)", "3.40 (unfinished)", "4.04 (unfinished)"], "proposed_paths_that_gave_no_band": 1, "moved_with_spin": false, "rise_in_the_cell's_pressure_from_start_to_top_GPa": 0.95}}], "run_times": ["a search for paths on the learned potential PET-MAD-S 1.6 (121 atoms): 4,474 s on 16 vCPUs (AMD EPYC).", "r²SCAN relaxations and elastic bands in our DFT code, for a guest in a void, 22 runs (121 atoms): 14 to 134 s each on one H100.", "searches for saddles and their ends with a learned potential, and not DFT, 9 runs (121 atoms): 34 to 300 s each on one shared H100.", "searches for lower electronic states, and single points in r²SCAN, PBEsol and RPBE, in our DFT code, 6 runs (121 atoms): 82 to 127 s each on one H100.", "a search for paths on the learned potential PET-MAD-S 1.6, 4 runs (121 atoms): 1,195 to 3,655 s each on 4 vCPUs (AMD EPYC, AMD EPYC 9755, Intel Xeon).", "r²SCAN relaxation of an element's crystal in our DFT code (1 atoms): 10 s on 8 vCPUs (AMD EPYC).", "PBEsol relaxation of an element's crystal in our DFT code (1 atoms): 7 s on 8 vCPUs (AMD EPYC).", "RPBE relaxation of an element's crystal in our DFT code (1 atoms): 7 s on 8 vCPUs (AMD EPYC).", "searches for lower electronic states, and single points in r²SCAN, PBEsol and RPBE, in our DFT code, 3 runs (120 atoms): 776 to 836 s each on 16 vCPUs (AMD EPYC)."]}